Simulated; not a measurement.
{"material": "amorphous La₀.₇Sc₀.₃O₁.₂₉N₀.₁₄ on GaN", "family": "amorphous insulators on GaN and silicon carbide", "design": {"channel": "GaN", "host": "La", "guest": "Sc", "share": 0.3, "nitrogen": 0.1}, "what": "band alignment of amorphous La₀.₇Sc₀.₃O₁.₂₉N₀.₁₄ on GaN(0001)", "method": "The line-up is the mean of 10 stacks in r²SCAN, and the insulator's edges are the median of 6 vibrating cells in dielectric-dependent PBE0. All were quenched with the learned potential PET-MAD. The channel's edges are HSE06's, with spin–orbit coupling. The code is our DFT code, but for the channel's lattice and spin–orbit shift and the permittivity, which are VASP's. The interfaces are abrupt, with no interlayer. A stack has a gap if r²SCAN gives it over 0.3 eV at its one k-point. The others are averaged in, and the barriers are unsound if they are the majority. The optical permittivity is from r²SCAN in VASP.", "check_against_measurements": {"summary": "Barriers for holes were compared with 18 photoemission values from three groups, mostly of simple oxides on GaN. A change of insulator within one group's values was 0.63 eV off, against 1.03 eV for predicting no change, but among the metal oxides alone it was hardly better than predicting no change. Barriers for electrons failed the same check (1.6 eV off, no better than no change), and oxynitrides, the interface's own dipole and the other properties are unchecked.", "properties": {"barrier for holes": {"bar": "missed, with an error in a change of 0.63 eV, where 0.5 was allowed and predicting no change gives 1.03", "least_change_taken_as_resolved": "0.65 eV"}}, "failed": {"barrier for electrons": "an error in a change of 1.63 eV, against a bar of 0.50 and 1.60 for predicting no change"}}, "known_limit": "Against 12 measured cases on GaN and SiC, ten of this method's conduction edges were within about 0.8 eV, as often high as low. MgO's was about 3 eV too low, and that of an oxide of Al and Ti 1.5 eV too high. So a change in the barrier for electrons between insulators was no better than predicting none.", "caveats": ["By our own rule, a cell is partly crystallised if its cations' strongest Bragg peak is over half a perfect crystal's. Glassy ones have 0.15 to 0.4 of it, and some lie between.", "The hybrid's gaps of these glasses can miss those of real films by about 2 eV either way. Silica's is 9.9 eV against a measured 8.9 (Afanas'ev and Stesmans, 2000), and MgO's barriers on GaN are 2.3 eV for holes and 0.1 for electrons, against a measured 1.2 and 2.8 (Supardan and colleagues, 2019)."], "against_photoemission": "This very pair wasn't compared. In the check's La₂O₃ on GaN, the barrier for holes is 0.97 eV below one group's measured value. Nitrogen moves the valence edge, and this design may miss by another amount.", "percent_of_stacks_with_a_gap": 100.0, "channel_gap_ev": 3.154, "values": {"electron_barrier_ev": 1.406, "hole_barrier_ev": -0.621, "insulator_gap_ev": 3.939, "density_g_cm3": 5.449, "optical_permittivity": 4.467}, "standard_errors_of_sampling": {"electron_barrier_ev": 0.14, "hole_barrier_ev": 0.13, "insulator_gap_ev": 0.145, "density_g_cm3": 0.029, "optical_permittivity": 0.032}, "partly_crystallised_but_counted_with_the_rest": {"stacks": "0 of 10", "cells_of_the_glass": "0 of 6"}, "definitions": "The barrier for holes is the channel's valence edge less the insulator's, and that for electrons is the insulator's conduction edge less the channel's. By our own rule, the glass's valence edge passes over one filled level for every 20 anions, which in oxides usually puts it 0.2 to 0.7 eV under the highest, and with nitrogen can put it further. Its conduction edge passes over up to as many empty levels that are spread over fewer than ten atoms.", "run_times": ["r²SCAN and HSE06 on the channel's crystal in our DFT code (4 atoms): 11 s on 16 vCPUs (Intel Xeon).", "melt, quench and vibrations of the glass with PET-MAD, 6 runs (97 atoms): 1,941 to 2,314 s each on 4 vCPUs (AMD EPYC).", "r²SCAN relaxation of the glass in our DFT code, 6 runs (97 atoms): 365 to 1,195 s each on 16 vCPUs (Intel Xeon).", "levels of the glass in our DFT code, once with HSE06 and twice with dielectric-dependent PBE0, 6 runs (97 atoms): 465 to 896 s each on 16 vCPUs (Intel Xeon).", "melt and quench of the insulator on the channel with PET-MAD, 10 runs (281 atoms): 488 to 1,452 s each on 16 vCPUs (AMD EPYC, Intel Xeon).", "r²SCAN relaxation of the stack in our DFT code, 10 runs (371 atoms): 765 to 2,161 s each on 16 vCPUs (Intel Xeon)."]}